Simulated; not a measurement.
{"what": "Modifying a surface, as before an etch: added O, on bare NbN(100)", "coverage": "2 O atoms in the cell, which is 2.6 per nm², or 1/4 for each (1×1) cell of the unreconstructed face", "series": "The coverage changes, through 1, 2, 4, 6, 8, 12 and 16 in the cell.", "method": "Plane-wave PAW DFT in our DFT code, with a smooth cutoff centred on 570 eV, a shifted 4×4 mesh, a dipole correction, and Gaussian smearing of 0.2 eV, extrapolated to zero. Slabs and gases were relaxed in r²SCAN+rVV10. RPBE and rev-vdW-DF2 are single points on the r²SCAN+rVV10 structures and lattice, and of those only rev-vdW-DF2 has dispersion. The cell keeps the untreated lattice, so a modified layer can be strained. Energies have no zero-point, thermal or spin–orbit terms, and none is a barrier. Each slab's energy had a search for lower electronic states, spin-polarised ones included. Each gas is the lowest of a few shapes, in each functional's own lowest spin, which needn't be the measured ground state.", "starting_surface": "Nb₃₂N₃₂, over 77.5 Å². The slab was cut from the bulk crystal, with 4 atomic layers. The lowest 2 are held at the bulk's places.", "search": "Basin hopping with short anneals, on the learned potentials PET-MAD-XS and PET-MAD-S (1.6), which have no spin, tried 5,440 structures, with the added atoms on the surface, in its bonds and beneath it. The lowest structures on like materials, at a lower coverage (repeated at other sites) and with other added elements were also tried here, first on a learned potential. The structure shown was missed by this coverage's own search, and made by repeating a lower coverage's changes at other sites. The surface's own atoms could move, but none was added or lost. A structure didn't count if a molecule had come off, if two like added atoms had bonded, if one lay among the held atoms, or if it stood over 6 Å above the starting top. DFT calculated 5 of them and relaxed 4, with PET-MAD-S choosing the optimiser's steps. DFT ranked them without spin, apart from the few that had a search for lower states. The lowest in this cell needn't be the real surface's form, nor one that it can reach.", "known_errors": "This surface's values haven't been checked against measurements. On elemental metals, r²SCAN+rVV10 overbound 14 measured adatoms by a mean 12% of their bonds (0.41 eV), and RPBE erred by 5%. Against nine measured enthalpies of reactions among main-group gases, the bare electronic energies were off by a mean 2% (0.16 eV) in r²SCAN+rVV10, 8% in RPBE, 5% in rev-vdW-DF2 and 2% in HSE06. Against four of tungsten's fluorides, which also lack spin–orbit coupling, r²SCAN+rVV10 overbound by a mean 7% (0.9 eV). Removal energies haven't been checked against measurements, and aren't etch rates. They can jump by several eV between coverages, with how well the hole heals. Of about 1,600 whose remaining atoms another calculation also reached, a fifth were over 10% lower with the rest in its lowest known form. RPBE's removal energies can be far below the others'. In one test each on Si, TiN and HfO₂, relaxing the slabs in RPBE at its own volume raised them by 1, 5 and 19% (up to 0.65 eV), which closed under a fifth of that difference. A second search, twice as hard and from another seed, ended over 0.05 eV a cell above or below the first in 3 of 78 plain overlayers, and in 33 of 76 rebuilt layers. Those 33 differed by a median 3% of the mean reaction energy (0.04 eV), and four by over 10%. On the same structures and one k-point, VASP differed from our DFT code by a mean 0.7% in both 173 reaction energies (0.01 eV) and 100 removal energies (0.03 eV). Lower structures can still have been missed. A rebuilt layer's shift of levels depends on the structure that its search ended in, which all the methods share. In 76 such layers a second search moved it by a mean 22% (0.24 eV) in r²SCAN+rVV10, and by up to 2 eV, with a change of sign. It moved 78 plain overlayers' shifts by a mean 4%, and seven of those by 0.05 to 0.5 eV.", "lowest_structure_in_r²SCAN+rVV10": "Back bonds broken in the cell: 2. Added atoms that lie beneath a neighbour: 0.", "reaction_energies_eV (negative is downhill)": [{"reaction": "1/2 O₂(g) → O(surface)", "mean_from_the_starting_surface": {"r²SCAN+rVV10": -3.61, "RPBE": -3.23, "rev-vdW-DF2": -3.41}, "methods_on_its_sign": "they agree", "mean_from_1_to_2_in_the_cell": {"r²SCAN+rVV10": -3.64, "RPBE": -3.25, "rev-vdW-DF2": -3.44}}, {"reaction": "O(g) → O(surface)", "mean_from_the_starting_surface": {"r²SCAN+rVV10": -6.45, "RPBE": -6.12, "rev-vdW-DF2": -6.49}, "methods_on_its_sign": "they agree"}, {"reaction": "H₂O(g) → O(surface) + H₂(g)", "mean_from_the_starting_surface": {"r²SCAN+rVV10": -1.13, "RPBE": -0.86, "rev-vdW-DF2": -0.98}, "methods_on_its_sign": "they agree"}], "taking_off_an_atom": {"about": "The energy to take one atom of the surface into the gas, alone or with ligands from within 5 Å. PET-MAD-S ranked up to 12 unlike atoms that have enough within that reach, mostly with only their own and the nearest others, and DFT relaxed what the easiest of those left behind. That had no further search, so each value is an upper bound on its reaction's energy in this cell. A lone atom was taken from a modified site. Bonds and moves are net changes, since a like atom can drop into the hole. Only these products were tried.", "from_this_surface": [{"leaves_as": "NbO(g)", "its_unpaired_electrons_in_r²SCAN+rVV10": 3, "energy_eV": {"r²SCAN+rVV10": 7.09, "RPBE": 5.79, "rev-vdW-DF2": 7.16}, "methods_on_the_sign": "they agree", "bonds_cut": {"Nb–N": 4}, "its_ligands": "It had 1 of its 1 ligand already.", "atoms_tried": 3, "largest_move_of_the_rest_Å": 0.18}, {"leaves_as": "NbO₂(g)", "its_unpaired_electrons_in_r²SCAN+rVV10": 1, "energy_eV": {"r²SCAN+rVV10": 7.07, "RPBE": 5.41, "rev-vdW-DF2": 6.67}, "methods_on_the_sign": "they agree", "bonds_cut": {"Nb–N": 4, "Nb–O": 1}, "net_bonds_gained_by_the_rest": {"Nb–N": 1}, "its_ligands": "It had 1 of its 2 ligands, and took 1 from other atoms.", "atoms_tried": 2, "largest_move_of_the_rest_Å": 0.71}, {"leaves_as": "NO(g)", "its_unpaired_electrons_in_r²SCAN+rVV10": 1, "energy_eV": {"r²SCAN+rVV10": 7.35, "RPBE": 6.1, "rev-vdW-DF2": 6.95}, "methods_on_the_sign": "they agree", "bonds_cut": {"Nb–N": 5, "Nb–O": 1}, "net_bonds_gained_by_the_rest": {"Nb–N": 1}, "its_ligands": "It had none of its 1 ligand, and took 1 from other atoms.", "atoms_tried": 2, "largest_move_of_the_rest_Å": 0.7, "with_the_rest_in_its_lowest_known_form": {"about": "Another calculation reached a lower structure of the remaining atoms, as the surface with N replaced by O (1 in the cell). Getting there from this one may take several hops, which weren't calculated.", "energy_eV": {"r²SCAN+rVV10": 6.44, "RPBE": 5.26, "rev-vdW-DF2": 6.3}}}], "from_the_starting_surface": [{"leaves_as": "Nb(g)", "its_unpaired_electrons_in_r²SCAN+rVV10": 5, "energy_eV": {"r²SCAN+rVV10": 8.64, "RPBE": 7.92, "rev-vdW-DF2": 9.38}, "methods_on_the_sign": "they agree", "bonds_cut": {"Nb–N": 5}, "atoms_tried": 1, "largest_move_of_the_rest_Å": 0.2}]}, "the_modified_layer": {"about": "All in r²SCAN+rVV10, as means over each group. For the surface's own atoms, two numbers are the values before and after the modification. Bonds are judged by distance. A back bond joins two of the starting surface's atoms, other than H and terminal groups, and counts as broken once it's 25% longer or another atom has gone into it. ICOHP (more negative for a stronger covalent bond, and not a bond energy) and the bond order ICOBI come from our DFT code's own, still provisional projection, and compare only between bonds of the same elements. Bader's charges are left out where their basins are in doubt. Löwdin's depend on the projection, and show only trends.", "added_atoms": [{"atoms": "2 O, bonded to 1 Nb", "height_over_those_Å": 1.7, "Bader_charge_e": -0.9, "Löwdin_charge_e": -0.44, "O–Nb": {"length_Å": 1.698, "ICOHP_eV": -12.35, "ICOBI": 2.07}}], "lowest_and_highest_added_atom_over_the_starting_top_Å": [2.08, 2.08], "mean_distance_to_the_nearest_like_added_atom_Å": {"O": 4.4}, "the_surface's_atoms": [{"atoms": "2 Nb, bonded to 1 O of the added atoms", "rise_Å": 0.68, "Bader_charge_e": [1.81, 2.32], "change_of_Löwdin_charge_e": 0.33, "back_bonds_an_atom": {"before": 5.0, "kept": 4.0, "broken": 1.0}, "kept_back_bonds": {"to": "N", "length_Å": [2.222, 2.243], "ICOHP_eV": [-3.57, -3.28], "ICOBI": [0.533, 0.48]}}], "broken_back_bonds_in_the_cell": 2}, "levels_eV": {"work_function_before_and_after": {"r²SCAN+rVV10": [3.18, 4.75], "RPBE": [3.0, 4.55], "rev-vdW-DF2": [3.56, 5.0]}, "its_change": {"r²SCAN+rVV10": 1.57, "RPBE": 1.55, "rev-vdW-DF2": 1.45}}, "other_structures": {"others_that_r²SCAN+rVV10_relaxed_to_within_0.01_to_0.2_eV_a_cell": 1}, "structure": {"about": "Relaxed in r²SCAN+rVV10, in Cartesian Å, and without its 32 deepest atoms.", "cell": [[8.805, 0.0, 0.0], [0.0, 8.805, 0.0], [0.0, 0.0, 26.0]], "added": ["O 2.14 6.61 10.83", "O 2.14 2.20 10.83"], "others": ["Nb 2.19 2.21 9.14", "Nb 2.19 6.61 9.14", "N 6.60 0.02 8.75", "N 6.60 4.42 8.75", "N 4.36 2.20 8.71", "N 4.36 6.60 8.71", "N 0.01 6.59 8.63", "N 0.01 2.18 8.63", "N 2.20 4.40 8.63", "N 2.20 0.00 8.63", "Nb 6.56 2.22 8.45", "Nb 6.56 6.62 8.45", "Nb 4.42 4.38 8.45", "Nb 4.42 8.79 8.45", "Nb 0.02 4.37 8.43", "Nb 0.02 8.77 8.43", "Nb 4.47 2.33 6.50", "Nb 4.47 6.73 6.50", "N 2.26 6.56 6.47", "N 2.26 2.16 6.47", "Nb 6.47 8.71 6.47", "Nb 6.47 4.30 6.47", "Nb 0.11 6.76 6.45", "Nb 0.11 2.36 6.45", "Nb 2.07 4.34 6.45", "Nb 2.07 8.74 6.45", "N 4.27 4.54 6.39", "N 4.27 0.13 6.39", "N 6.69 6.50 6.39", "N 6.69 2.09 6.39", "N 8.67 4.56 6.38", "N 8.67 0.16 6.38"]}, "run_times": ["r²SCAN+rVV10 relaxation of the starting surface in our DFT code, with other functionals' single points (64 atoms): 2,398 s on 16 vCPUs (Intel Xeon).", "r²SCAN+rVV10 relaxations of a gas in our DFT code, with other functionals' single points, 8 runs (1 to 3 atoms): 29 to 1,162 s each on 8 vCPUs (AMD EPYC, AMD EPYC 9755, Intel Xeon).", "relaxations with the treatment undone, on the learned potential PET-MAD-S (1.6): 17 s on 32 vCPUs (Intel Xeon 6975P-C).", "r²SCAN+rVV10 relaxations of the surfaces that products leave behind, in our DFT code, with other functionals' single points, 2 runs (63 to 64 atoms): 1,122 to 4,141 s each on 32 vCPUs (AMD EPYC 9755, Intel Xeon 6975P-C).", "basin hopping on the learned potentials PET-MAD-XS and PET-MAD-S (1.6), 2 runs (66 atoms): 645 to 684 s each on 16 vCPUs (AMD EPYC).", "r²SCAN+rVV10 relaxations of a coverage's candidates in our DFT code, with other functionals' single points, 2 runs (66 atoms): 1,109 to 1,907 s each on 32 vCPUs (AMD EPYC 9755, Intel Xeon 6975P-C).", "relaxations with a learned potential, and not DFT, 2 runs (66 atoms): 1 to 2 s each on one shared H100.", "a look for atoms to remove, on the learned potential PET-MAD-S (1.6): 25 s on 32 vCPUs (AMD EPYC 9755)."]}